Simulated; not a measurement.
{"material": "amorphous Hf₀.₈Si₀.₂O₁.₄₅N₀.₃₆ on 4H-SiC", "family": "amorphous insulators on GaN and silicon carbide", "design": {"channel": "4H-SiC", "host": "Hf", "guest": "Si", "share": 0.2, "nitrogen": 0.2}, "what": "one periodic stack of amorphous Hf₀.₈Si₀.₂O₁.₄₅N₀.₃₆ and 4H-SiC(0001), with two interfaces", "formula": "Hf28C120H24N14O61Si127", "method": "Quenched from the melt with the learned potential PET-MAD, and partly relaxed in r²SCAN with the channel's inner planes held. The barriers use this stack's line-up, HSE06 edges for the channel, and dielectric-dependent PBE0 edges for the vibrating glass. The channel is two mirrored halves, whose backs are capped with hydrogen and face each other across a gap.", "check_against_measurements": {"summary": "Barriers for holes were compared with 18 photoemission values from three groups, mostly of simple oxides on GaN. A change of insulator within one group's values was 0.63 eV off, against 1.03 eV for predicting no change, but among the metal oxides alone it was hardly better than predicting no change. Barriers for electrons failed the same check (1.6 eV off, no better than no change), and oxynitrides, the interface's own dipole and the other properties are unchecked.", "properties": {"barrier for holes": {"bar": "missed, with an error in a change of 0.63 eV, where 0.5 was allowed and predicting no change gives 1.03", "least_change_taken_as_resolved": "0.65 eV"}}, "failed": {"barrier for electrons": "an error in a change of 1.63 eV, against a bar of 0.50 and 1.60 for predicting no change"}}, "known_limit": "Against 12 measured cases on GaN and SiC, ten of this method's conduction edges were within about 0.8 eV, as often high as low. MgO's was about 3 eV too low, and that of an oxide of Al and Ti 1.5 eV too high. So a change in the barrier for electrons between insulators was no better than predicting none.", "caveats": ["By our own rule, a cell is partly crystallised if its cations' strongest Bragg peak is over half a perfect crystal's. Glassy ones have 0.15 to 0.4 of it, and some lie between.", "The hybrid's gaps of these glasses can miss those of real films by about 2 eV either way. Silica's is 9.9 eV against a measured 8.9 (Afanas'ev and Stesmans, 2000), and MgO's barriers on GaN are 2.3 eV for holes and 0.1 for electrons, against a measured 1.2 and 2.8 (Supardan and colleagues, 2019)."], "against_photoemission": "This very pair wasn't compared. In the check's HfO₂ on 4H-SiC, the insulator's conduction edge over the channel's valence edge is 0.23 eV above one group's measured value, and the barrier for holes is 0.57 eV above one group's measured value. Nitrogen moves the valence edge, and this design may miss by another amount.", "quench_ps": 13.8, "partly_crystallised": false, "strongest_bragg_peak_of_the_cations": 0.291, "barriers_ev": {"electrons": 0.853, "holes": 1.299}, "r2scan_gap_at_one_k_point_ev": 3.053, "largest_force_left_ev_angstrom": 0.107, "structure_from_learned_potential": {"lattice_angstrom": [[9.228, 5.328, 0.0], [-9.228, 5.328, 0.0], [0.0, 0.0, 44.293]], "sites_fractional": [["Si", 0.0019, 0.4996, 0.6175], ["Si", 0.1633, 0.8332, 0.6188], ["Si", 0.9952, 0.9977, 0.6179], ["Si", 0.1669, 0.3316, 0.6211], ["Si", 0.3321, 0.6653, 0.6197], ["Si", 0.3316, 0.1656, 0.6181], ["Si", 0.5004, 0.4984, 0.6201], ["Si", 0.6655, 0.8322, 0.619], ["Si", 0.4997, 0.9989, 0.6171], ["Si", 0.6652, 0.3332, 0.6186], ["Si", 0.8354, 0.6648, 0.6181], ["Si", 0.8316, 0.1631, 0.6197], ["C", 0.1682, 0.6688, 0.6046], ["C", 0.3318, 0.9982, 0.6044], ["C", 0.1641, 0.1652, 0.6051], ["C", 0.3333, 0.4986, 0.6058], ["C", 0.4987, 0.8311, 0.6048], ["C", 0.4985, 0.3332, 0.6046], ["C", 0.6667, 0.665, 0.6057], ["C", 0.8302, 0.9984, 0.6041], ["C", 0.6672, 0.1666, 0.6051], ["C", 0.8334, 0.4985, 0.6042], ["C", 0.9984, 0.8328, 0.6043], ["C", 0.9994, 0.3298, 0.6056], ["Si", 0.1674, 0.6675, 0.5619], ["Si", 0.3328, 0.9994, 0.5617], ["Si", 0.1661, 0.1669, 0.5622], ["Si", 0.3332, 0.4994, 0.5625], ["Si", 0.4995, 0.8326, 0.5619], ["Si", 0.4996, 0.3337, 0.562], ["Si", 0.6664, 0.6662, 0.5622], ["Si", 0.8327, 0.9999, 0.5617], ["Si", 0.6672, 0.1669, 0.562], ["Si", 0.8332, 0.4998, 0.5617], ["Si", 0.9998, 0.8332, 0.5616], ["Si", 1.0, 0.3322, 0.5624], ["C", 0.1667, 0.5, 0.5478], ["C", 0.3333, 0.8333, 0.5478], ["C", 0.1667, 1.0, 0.5478], ["C", 0.3333, 0.3333, 0.5478], ["C", 0.5, 0.6667, 0.5478], ["C", 0.5, 0.1667, 0.5478], ["C", 0.6667, 0.5, 0.5478], ["C", 0.8333, 0.8333, 0.5478], ["C", 0.6667, 1.0, 0.5478], ["C", 0.8333, 0.3333, 0.5478], ["C", 0.0, 0.6667, 0.5478], ["C", 0.0, 0.1667, 0.5478], ["Si", 0.1667, 0.5, 0.505], ["Si", 0.3333, 0.8333, 0.505], ["Si", 0.1667, 1.0, 0.505], ["Si", 0.3333, 0.3333, 0.505], ["Si", 0.5, 0.6667, 0.505], ["Si", 0.5, 0.1667, 0.505], ["Si", 0.6667, 0.5, 0.505], ["Si", 0.8333, 0.8333, 0.505], ["Si", 0.6667, 1.0, 0.505], ["Si", 0.8333, 0.3333, 0.505], ["Si", 0.0, 0.6667, 0.505], ["Si", 0.0, 0.1667, 0.505], ["C", 0.1667, 0.6667, 0.4908], ["C", 0.3333, 0.0, 0.4908], ["C", 0.1667, 0.1667, 0.4908], ["C", 0.3333, 0.5, 0.4908], ["C", 0.5, 0.8333, 0.4908], ["C", 0.5, 0.3333, 0.4908], ["C", 0.6667, 0.6667, 0.4908], ["C", 0.8333, 0.0, 0.4908], ["C", 0.6667, 0.1667, 0.4908], ["C", 0.8333, 0.5, 0.4908], ["C", 0.0, 0.8333, 0.4908], ["C", 0.0, 0.3333, 0.4908], ["Si", 0.1667, 0.6667, 0.4482], ["Si", 0.3333, 0.0, 0.4482], ["Si", 0.1667, 0.1667, 0.4482], ["Si", 0.3333, 0.5, 0.4482], ["Si", 0.5, 0.8333, 0.4482], ["Si", 0.5, 0.3333, 0.4482], ["Si", 0.6667, 0.6667, 0.4482], ["Si", 0.8333, 0.0, 0.4482], ["Si", 0.6667, 0.1667, 0.4482], ["Si", 0.8333, 0.5, 0.4482], ["Si", 0.0, 0.8333, 0.4482], ["Si", 0.0, 0.3333, 0.4482], ["C", 1.0, 0.5, 0.4341], ["C", 0.1667, 0.8333, 0.4341], ["C", 0.0, 0.0, 0.4341], ["C", 0.1667, 0.3333, 0.4341], ["C", 0.3333, 0.6667, 0.4341], ["C", 0.3333, 0.1667, 0.4341], ["C", 0.5, 0.5, 0.4341], ["C", 0.6667, 0.8333, 0.4341], ["C", 0.5, 1.0, 0.4341], ["C", 0.6667, 0.3333, 0.4341], ["C", 0.8333, 0.6667, 0.4341], ["C", 0.8333, 0.1667, 0.4341], ["Si", 1.0, 0.5, 0.3913], ["Si", 0.1667, 0.8333, 0.3913], ["Si", 0.0, 0.0, 0.3913], ["Si", 0.1667, 0.3333, 0.3913], ["Si", 0.3333, 0.6667, 0.3913], ["Si", 0.3333, 0.1667, 0.3913], ["Si", 0.5, 0.5, 0.3913], ["Si", 0.6667, 0.8333, 0.3913], ["Si", 0.5, 1.0, 0.3913], ["Si", 0.6667, 0.3333, 0.3913], ["Si", 0.8333, 0.6667, 0.3913], ["Si", 0.8333, 0.1667, 0.3913], ["C", 0.1667, 0.6667, 0.3771], ["C", 0.3333, 0.0, 0.3771], ["C", 0.1667, 0.1667, 0.3771], ["C", 0.3333, 0.5, 0.3771], ["C", 0.5, 0.8333, 0.3771], ["C", 0.5, 0.3333, 0.3771], ["C", 0.6667, 0.6667, 0.3771], ["C", 0.8333, 0.0, 0.3771], ["C", 0.6667, 0.1667, 0.3771], ["C", 0.8333, 0.5, 0.3771], ["C", 0.0, 0.8333, 0.3771], ["C", 0.0, 0.3333, 0.3771], ["H", 0.1667, 0.6667, 0.3529], ["H", 0.3333, 0.0, 0.3529], ["H", 0.1667, 0.1667, 0.3529], ["H", 0.3333, 0.5, 0.3529], ["H", 0.5, 0.8333, 0.3529], ["H", 0.5, 0.3333, 0.3529], ["H", 0.6667, 0.6667, 0.3529], ["H", 0.8333, 0.0, 0.3529], ["H", 0.6667, 0.1667, 0.3529], ["H", 0.8333, 0.5, 0.3529], ["H", 0.0, 0.8333, 0.3529], ["H", 0.0, 0.3333, 0.3529], ["Si", 0.0012, 0.5078, 0.0008], ["Si", 0.1686, 0.8379, 0.0018], ["Si", 0.0006, 0.0086, 0.9985], ["Si", 0.1689, 0.3394, 0.9994], ["Si", 0.3335, 0.6738, 0.998], ["Si", 0.334, 0.1744, 0.9985], ["Si", 0.5007, 0.5043, 0.9982], ["Si", 0.6695, 0.8393, 0.0007], ["Si", 0.5042, 0.0056, 0.0006], ["Si", 0.6672, 0.3365, 0.0013], ["Si", 0.8357, 0.672, 0.0002], ["Si", 0.8334, 0.1716, 0.0018], ["C", 0.1685, 0.6708, 0.0151], ["C", 0.3361, 0.0065, 0.013], ["C", 0.1672, 0.1717, 0.0136], ["C", 0.3342, 0.5059, 0.0128], ["C", 0.5006, 0.837, 0.0137], ["C", 0.5007, 0.3378, 0.0137], ["C", 0.6683, 0.6702, 0.0136], ["C", 0.8353, 0.006, 0.0144], ["C", 0.6683, 0.1707, 0.0157], ["C", 0.8334, 0.5045, 0.0145], ["C", 0.0008, 0.8407, 0.0137], ["C", 0.0015, 0.3389, 0.0133], ["Si", 0.1673, 0.6671, 0.0572], ["Si", 0.334, 0.0015, 0.0565], ["Si", 0.1668, 0.1675, 0.0565], ["Si", 0.3335, 0.5011, 0.0561], ["Si", 0.4996, 0.8335, 0.0566], ["Si", 0.4998, 0.3342, 0.0565], ["Si", 0.6668, 0.6667, 0.0566], ["Si", 0.8339, 0.001, 0.057], ["Si", 0.6668, 0.167, 0.0577], ["Si", 0.8332, 0.5009, 0.0571], ["Si", 0.9998, 0.8349, 0.0567], ["Si", 0.0006, 0.3345, 0.0568], ["C", 0.1667, 0.5, 0.0709], ["C", 0.3333, 0.8333, 0.0709], ["C", 0.1667, 1.0, 0.0709], ["C", 0.3333, 0.3333, 0.0709], ["C", 0.5, 0.6667, 0.0709], ["C", 0.5, 0.1667, 0.0709], ["C", 0.6667, 0.5, 0.0709], ["C", 0.8333, 0.8333, 0.0709], ["C", 0.6667, 1.0, 0.0709], ["C", 0.8333, 0.3333, 0.0709], ["C", 0.0, 0.6667, 0.0709], ["C", 0.0, 0.1667, 0.0709], ["Si", 0.1667, 0.5, 0.1137], ["Si", 0.3333, 0.8333, 0.1137], ["Si", 0.1667, 1.0, 0.1137], ["Si", 0.3333, 0.3333, 0.1137], ["Si", 0.5, 0.6667, 0.1137], ["Si", 0.5, 0.1667, 0.1137], ["Si", 0.6667, 0.5, 0.1137], ["Si", 0.8333, 0.8333, 0.1137], ["Si", 0.6667, 1.0, 0.1137], ["Si", 0.8333, 0.3333, 0.1137], ["Si", 0.0, 0.6667, 0.1137], ["Si", 0.0, 0.1667, 0.1137], ["C", 0.1667, 0.6667, 0.1279], ["C", 0.3333, 0.0, 0.1279], ["C", 0.1667, 0.1667, 0.1279], ["C", 0.3333, 0.5, 0.1279], ["C", 0.5, 0.8333, 0.1279], ["C", 0.5, 0.3333, 0.1279], ["C", 0.6667, 0.6667, 0.1279], ["C", 0.8333, 0.0, 0.1279], ["C", 0.6667, 0.1667, 0.1279], ["C", 0.8333, 0.5, 0.1279], ["C", 0.0, 0.8333, 0.1279], ["C", 0.0, 0.3333, 0.1279], ["Si", 0.1667, 0.6667, 0.1705], ["Si", 0.3333, 0.0, 0.1705], ["Si", 0.1667, 0.1667, 0.1705], ["Si", 0.3333, 0.5, 0.1705], ["Si", 0.5, 0.8333, 0.1705], ["Si", 0.5, 0.3333, 0.1705], ["Si", 0.6667, 0.6667, 0.1705], ["Si", 0.8333, 0.0, 0.1705], ["Si", 0.6667, 0.1667, 0.1705], ["Si", 0.8333, 0.5, 0.1705], ["Si", 0.0, 0.8333, 0.1705], ["Si", 0.0, 0.3333, 0.1705], ["C", 1.0, 0.5, 0.1846], ["C", 0.1667, 0.8333, 0.1846], ["C", 0.0, 0.0, 0.1846], ["C", 0.1667, 0.3333, 0.1846], ["C", 0.3333, 0.6667, 0.1846], ["C", 0.3333, 0.1667, 0.1846], ["C", 0.5, 0.5, 0.1846], ["C", 0.6667, 0.8333, 0.1846], ["C", 0.5, 1.0, 0.1846], ["C", 0.6667, 0.3333, 0.1846], ["C", 0.8333, 0.6667, 0.1846], ["C", 0.8333, 0.1667, 0.1846], ["Si", 1.0, 0.5, 0.2274], ["Si", 0.1667, 0.8333, 0.2274], ["Si", 0.0, 0.0, 0.2274], ["Si", 0.1667, 0.3333, 0.2274], ["Si", 0.3333, 0.6667, 0.2274], ["Si", 0.3333, 0.1667, 0.2274], ["Si", 0.5, 0.5, 0.2274], ["Si", 0.6667, 0.8333, 0.2274], ["Si", 0.5, 1.0, 0.2274], ["Si", 0.6667, 0.3333, 0.2274], ["Si", 0.8333, 0.6667, 0.2274], ["Si", 0.8333, 0.1667, 0.2274], ["C", 0.1667, 0.6667, 0.2416], ["C", 0.3333, 0.0, 0.2416], ["C", 0.1667, 0.1667, 0.2416], ["C", 0.3333, 0.5, 0.2416], ["C", 0.5, 0.8333, 0.2416], ["C", 0.5, 0.3333, 0.2416], ["C", 0.6667, 0.6667, 0.2416], ["C", 0.8333, 0.0, 0.2416], ["C", 0.6667, 0.1667, 0.2416], ["C", 0.8333, 0.5, 0.2416], ["C", 0.0, 0.8333, 0.2416], ["C", 0.0, 0.3333, 0.2416], ["H", 0.1667, 0.6667, 0.2658], ["H", 0.3333, 0.0, 0.2658], ["H", 0.1667, 0.1667, 0.2658], ["H", 0.3333, 0.5, 0.2658], ["H", 0.5, 0.8333, 0.2658], ["H", 0.5, 0.3333, 0.2658], ["H", 0.6667, 0.6667, 0.2658], ["H", 0.8333, 0.0, 0.2658], ["H", 0.6667, 0.1667, 0.2658], ["H", 0.8333, 0.5, 0.2658], ["H", 0.0, 0.8333, 0.2658], ["H", 0.0, 0.3333, 0.2658], ["O", 0.8094, 0.4664, 0.7686], ["Si", 0.6597, 0.4262, 0.789], ["Si", 0.6686, 0.1745, 0.9495], ["Hf", 0.3749, 0.0798, 0.8739], ["Hf", 0.3493, 0.016, 0.6814], ["Hf", 0.965, 0.4905, 0.8098], ["O", 0.6798, 0.844, 0.9643], ["Hf", 0.4984, 0.1351, 0.7488], ["O", 0.1547, 0.8194, 0.965], ["O", 0.8151, 0.0706, 0.7889], ["O", 0.154, 0.9928, 0.8798], ["Hf", 0.0862, 0.6289, 0.6897], ["Si", 0.0085, 0.6791, 0.9497], ["O", 0.6719, 0.3162, 0.9645], ["O", 0.5335, 0.9476, 0.806], ["O", 0.8254, 0.1432, 0.6575], ["O", 0.0868, 0.1008, 0.8336], ["O", 0.5055, 0.7644, 0.9089], ["N", 0.7419, 0.6877, 0.7103], ["O", 0.1603, 0.3352, 0.9617], ["Hf", 0.377, 0.7985, 0.7344], ["O", 0.3304, 0.1903, 0.962], ["O", 0.156, 0.6295, 0.8327], ["N", 0.3411, 0.9311, 0.7629], ["O", 0.0176, 0.3929, 0.7757], ["N", 0.172, 0.3297, 0.6606], ["O", 0.5038, 0.0017, 0.6551], ["O", 0.4113, 0.7198, 0.8464], ["N", 0.3993, 0.479, 0.7268], ["O", 0.3316, 0.1548, 0.6546], ["Hf", 0.897, 0.1918, 0.7532], ["O", 0.8441, 0.6648, 0.6558], ["O", 0.5213, 0.0251, 0.7117], ["Hf", 0.0594, 0.2503, 0.8593], ["O", 0.8588, 0.6761, 0.9623], ["O", 0.0173, 0.5105, 0.6536], ["Hf", 0.7742, 0.7242, 0.8117], ["O", 0.553, 0.8006, 0.7178], ["N", 0.2613, 0.9796, 0.8275], ["N", 0.4987, 0.5066, 0.9598], ["O", 0.3303, 0.6889, 0.9613], ["O", 0.2193, 0.5898, 0.891], ["O", 0.6476, 0.7951, 0.7806], ["Hf", 0.6491, 0.9736, 0.6853], ["O", 0.3784, 0.929, 0.8973], ["Si", 0.7794, 0.3983, 0.7344], ["Si", 0.2506, 0.5868, 0.8557], ["O", 0.9777, 0.9908, 0.6551], ["N", 0.5129, 0.2612, 0.786], ["Si", 0.6724, 0.9295, 0.8022], ["O", 0.3342, 0.671, 0.7727], ["O", 0.2336, 0.4317, 0.848], ["N", 0.0604, 0.7081, 0.914], ["O", 0.7174, 0.8756, 0.8341], ["O", 0.2599, 0.3225, 0.7793], ["O", 0.3874, 0.2755, 0.8461], ["Hf", 0.2234, 0.1971, 0.7363], ["O", 0.275, 0.8211, 0.7002], ["O", 0.5046, 0.5012, 0.6585], ["Hf", 0.0063, 0.184, 0.9347], ["O", 0.4988, 0.5197, 0.8977], ["O", 0.2172, 0.5795, 0.7158], ["Hf", 0.9064, 0.699, 0.8856], ["N", 0.0657, 0.0315, 0.7108], ["Hf", 0.5718, 0.4141, 0.8692], ["Hf", 0.6952, 0.495, 0.6861], ["Si", 0.0999, 0.955, 0.8449], ["Hf", 0.3103, 0.1931, 0.8065], ["Hf", 0.3103, 0.8268, 0.8054], ["O", 0.5308, 0.028, 0.9636], ["O", 0.6259, 0.5539, 0.7804], ["Hf", 0.0076, 0.1636, 0.6862], ["O", 0.0004, 0.531, 0.9639], ["N", 0.9341, 0.3337, 0.8412], ["Hf", 0.2265, 0.4662, 0.7561], ["O", 0.8169, 0.0694, 0.7136], ["O", 0.5894, 0.2122, 0.8584], ["O", 0.1765, 0.0596, 0.7708], ["O", 0.0347, 0.7623, 0.7166], ["O", 0.3634, 0.1421, 0.7178], ["N", 0.9476, 0.7908, 0.8425], ["N", 0.7832, 0.4817, 0.8832], ["Hf", 0.6092, 0.6896, 0.9341], ["O", 0.9028, 0.8032, 0.7764], ["O", 0.7621, 0.4894, 0.8194], ["Hf", 0.583, 0.7348, 0.8687], ["Hf", 0.3348, 0.5012, 0.6829], ["O", 0.1557, 0.8402, 0.6565], ["Hf", 0.5974, 0.6557, 0.7418], ["Hf", 0.2865, 0.75, 0.9203], ["O", 0.616, 0.3637, 0.7247], ["Hf", 0.0853, 0.8471, 0.7588], ["O", 0.6138, 0.5961, 0.8443], ["O", 0.6618, 0.3444, 0.655], ["O", 0.6799, 0.1813, 0.9146], ["O", 0.914, 0.1947, 0.8944], ["O", 0.1716, 0.2584, 0.9054], ["O", 0.8234, 0.1775, 0.963], ["Hf", 0.3619, 0.338, 0.9303], ["O", 0.3326, 0.6583, 0.657], ["O", 0.0952, 0.7019, 0.7854], ["N", 0.0873, 0.2837, 0.7273], ["O", 0.7347, 0.2307, 0.7452], ["Hf", 0.9317, 0.8339, 0.6901], ["N", 0.8782, 0.4841, 0.7055], ["O", 0.6626, 0.8393, 0.656], ["Hf", 0.7831, 0.2921, 0.8768], ["O", 0.9927, 0.0278, 0.9614], ["O", 0.4472, 0.2537, 0.9028], ["O", 0.7609, 0.7601, 0.8997]]}, "structure_after_r2scan": {"lattice_angstrom": [[9.228, 5.328, 0.0], [-9.228, 5.328, 0.0], [0.0, 0.0, 44.293]], "sites_fractional": [["Si", 0.0018, 0.4977, 0.6177], ["Si", 0.1651, 0.8286, 0.6184], ["Si", 0.995, 0.9949, 0.6179], ["Si", 0.1661, 0.3294, 0.6207], ["Si", 0.3328, 0.6644, 0.6194], ["Si", 0.3312, 0.1619, 0.6185], ["Si", 0.4992, 0.4956, 0.6197], ["Si", 0.6665, 0.8294, 0.6184], ["Si", 0.4985, 0.9964, 0.6172], ["Si", 0.6643, 0.3311, 0.6186], ["Si", 0.8347, 0.6626, 0.6193], ["Si", 0.8298, 0.1604, 0.6197], ["C", 0.1681, 0.6653, 0.604], ["C", 0.3316, 0.9957, 0.6042], ["C", 0.1642, 0.1627, 0.6052], ["C", 0.333, 0.497, 0.6056], ["C", 0.4998, 0.83, 0.6046], ["C", 0.4972, 0.3302, 0.6046], ["C", 0.6668, 0.6623, 0.6056], ["C", 0.8305, 0.9966, 0.6039], ["C", 0.666, 0.1645, 0.6051], ["C", 0.8333, 0.4973, 0.6046], ["C", 0.9988, 0.8298, 0.6049], ["C", 0.9981, 0.3277, 0.6056], ["Si", 0.1675, 0.6669, 0.5618], ["Si", 0.3328, 0.999, 0.5617], ["Si", 0.1662, 0.1664, 0.5623], ["Si", 0.3331, 0.4991, 0.5625], ["Si", 0.4998, 0.8325, 0.5619], ["Si", 0.4992, 0.333, 0.562], ["Si", 0.6666, 0.6656, 0.5623], ["Si", 0.8327, 0.9997, 0.5617], ["Si", 0.667, 0.1665, 0.5621], ["Si", 0.8332, 0.4998, 0.562], ["Si", 0.9997, 0.8324, 0.562], ["Si", 0.9996, 0.3317, 0.5624], ["C", 0.1667, 0.5, 0.5478], ["C", 0.3333, 0.8333, 0.5478], ["C", 0.1667, 1.0, 0.5478], ["C", 0.3333, 0.3333, 0.5478], ["C", 0.5, 0.6667, 0.5478], ["C", 0.5, 0.1667, 0.5478], ["C", 0.6667, 0.5, 0.5478], ["C", 0.8333, 0.8333, 0.5478], ["C", 0.6667, 1.0, 0.5478], ["C", 0.8333, 0.3333, 0.5478], ["C", 0.0, 0.6667, 0.5478], ["C", 0.0, 0.1667, 0.5478], ["Si", 0.1667, 0.5, 0.505], ["Si", 0.3333, 0.8333, 0.505], ["Si", 0.1667, 1.0, 0.505], ["Si", 0.3333, 0.3333, 0.505], ["Si", 0.5, 0.6667, 0.505], ["Si", 0.5, 0.1667, 0.505], ["Si", 0.6667, 0.5, 0.505], ["Si", 0.8333, 0.8333, 0.505], ["Si", 0.6667, 1.0, 0.505], ["Si", 0.8333, 0.3333, 0.505], ["Si", 0.0, 0.6667, 0.505], ["Si", 0.0, 0.1667, 0.505], ["C", 0.1667, 0.6667, 0.4908], ["C", 0.3333, 0.0, 0.4908], ["C", 0.1667, 0.1667, 0.4908], ["C", 0.3333, 0.5, 0.4908], ["C", 0.5, 0.8333, 0.4908], ["C", 0.5, 0.3333, 0.4908], ["C", 0.6667, 0.6667, 0.4908], ["C", 0.8333, 0.0, 0.4908], ["C", 0.6667, 0.1667, 0.4908], ["C", 0.8333, 0.5, 0.4908], ["C", 0.0, 0.8333, 0.4908], ["C", 0.0, 0.3333, 0.4908], ["Si", 0.1667, 0.6667, 0.4482], ["Si", 0.3333, 0.0, 0.4482], ["Si", 0.1667, 0.1667, 0.4482], ["Si", 0.3333, 0.5, 0.4482], ["Si", 0.5, 0.8333, 0.4482], ["Si", 0.5, 0.3333, 0.4482], ["Si", 0.6667, 0.6667, 0.4482], ["Si", 0.8333, 0.0, 0.4482], ["Si", 0.6667, 0.1667, 0.4482], ["Si", 0.8333, 0.5, 0.4482], ["Si", 0.0, 0.8333, 0.4482], ["Si", 0.0, 0.3333, 0.4482], ["C", 1.0, 0.5, 0.4341], ["C", 0.1667, 0.8333, 0.4341], ["C", 0.0, 0.0, 0.4341], ["C", 0.1667, 0.3333, 0.4341], ["C", 0.3333, 0.6667, 0.4341], ["C", 0.3333, 0.1667, 0.4341], ["C", 0.5, 0.5, 0.4341], ["C", 0.6667, 0.8333, 0.4341], ["C", 0.5, 1.0, 0.4341], ["C", 0.6667, 0.3333, 0.4341], ["C", 0.8333, 0.6667, 0.4341], ["C", 0.8333, 0.1667, 0.4341], ["Si", 1.0, 0.5, 0.3913], ["Si", 0.1667, 0.8333, 0.3913], ["Si", 0.0, 0.0, 0.3913], ["Si", 0.1667, 0.3333, 0.3913], ["Si", 0.3333, 0.6667, 0.3913], ["Si", 0.3333, 0.1667, 0.3913], ["Si", 0.5, 0.5, 0.3913], ["Si", 0.6667, 0.8333, 0.3913], ["Si", 0.5, 1.0, 0.3913], ["Si", 0.6667, 0.3333, 0.3913], ["Si", 0.8333, 0.6667, 0.3913], ["Si", 0.8333, 0.1667, 0.3913], ["C", 0.1667, 0.6667, 0.3771], ["C", 0.3333, 0.0, 0.3771], ["C", 0.1667, 0.1667, 0.3771], ["C", 0.3333, 0.5, 0.3771], ["C", 0.5, 0.8333, 0.3771], ["C", 0.5, 0.3333, 0.3771], ["C", 0.6667, 0.6667, 0.3771], ["C", 0.8333, 0.0, 0.3771], ["C", 0.6667, 0.1667, 0.3771], ["C", 0.8333, 0.5, 0.3771], ["C", 0.0, 0.8333, 0.3771], ["C", 0.0, 0.3333, 0.3771], ["H", 0.1667, 0.6667, 0.3529], ["H", 0.3333, 0.0, 0.3529], ["H", 0.1667, 0.1667, 0.3529], ["H", 0.3333, 0.5, 0.3529], ["H", 0.5, 0.8333, 0.3529], ["H", 0.5, 0.3333, 0.3529], ["H", 0.6667, 0.6667, 0.3529], ["H", 0.8333, 0.0, 0.3529], ["H", 0.6667, 0.1667, 0.3529], ["H", 0.8333, 0.5, 0.3529], ["H", 0.0, 0.8333, 0.3529], ["H", 0.0, 0.3333, 0.3529], ["Si", 0.0006, 0.5057, 0.0009], ["Si", 0.1674, 0.8356, 0.0015], ["Si", 0.0, 0.0059, 0.9986], ["Si", 0.1679, 0.3369, 0.9993], ["Si", 0.3325, 0.6716, 0.998], ["Si", 0.3336, 0.1718, 0.9986], ["Si", 0.4997, 0.5017, 0.9979], ["Si", 0.6683, 0.8366, 0.0003], ["Si", 0.5034, 0.0036, 0.0005], ["Si", 0.6669, 0.3344, 0.0011], ["Si", 0.8355, 0.6697, 0.0], ["Si", 0.8328, 0.1696, 0.0017], ["C", 0.168, 0.6693, 0.0151], ["C", 0.3351, 0.004, 0.0129], ["C", 0.1668, 0.1697, 0.0136], ["C", 0.3335, 0.5039, 0.0127], ["C", 0.5002, 0.8353, 0.0136], ["C", 0.5006, 0.3359, 0.0136], ["C", 0.6679, 0.6683, 0.0133], ["C", 0.8343, 0.0037, 0.0142], ["C", 0.6678, 0.169, 0.0156], ["C", 0.8326, 0.5023, 0.0145], ["C", 0.0003, 0.8386, 0.0137], ["C", 0.001, 0.3371, 0.0133], ["Si", 0.1673, 0.6668, 0.057], ["Si", 0.3337, 0.0009, 0.0564], ["Si", 0.1667, 0.1671, 0.0564], ["Si", 0.3333, 0.5007, 0.0559], ["Si", 0.4995, 0.8332, 0.0565], ["Si", 0.4999, 0.3339, 0.0564], ["Si", 0.6667, 0.6662, 0.0564], ["Si", 0.8336, 0.0005, 0.0568], ["Si", 0.6667, 0.1667, 0.0575], ["Si", 0.8328, 0.5004, 0.057], ["Si", 0.9996, 0.8346, 0.0566], ["Si", 0.0005, 0.3342, 0.0567], ["C", 0.1667, 0.5, 0.0709], ["C", 0.3333, 0.8333, 0.0709], ["C", 0.1667, 1.0, 0.0709], ["C", 0.3333, 0.3333, 0.0709], ["C", 0.5, 0.6667, 0.0709], ["C", 0.5, 0.1667, 0.0709], ["C", 0.6667, 0.5, 0.0709], ["C", 0.8333, 0.8333, 0.0709], ["C", 0.6667, 1.0, 0.0709], ["C", 0.8333, 0.3333, 0.0709], ["C", 0.0, 0.6667, 0.0709], ["C", 0.0, 0.1667, 0.0709], ["Si", 0.1667, 0.5, 0.1137], ["Si", 0.3333, 0.8333, 0.1137], ["Si", 0.1667, 1.0, 0.1137], ["Si", 0.3333, 0.3333, 0.1137], ["Si", 0.5, 0.6667, 0.1137], ["Si", 0.5, 0.1667, 0.1137], ["Si", 0.6667, 0.5, 0.1137], ["Si", 0.8333, 0.8333, 0.1137], ["Si", 0.6667, 1.0, 0.1137], ["Si", 0.8333, 0.3333, 0.1137], ["Si", 0.0, 0.6667, 0.1137], ["Si", 0.0, 0.1667, 0.1137], ["C", 0.1667, 0.6667, 0.1279], ["C", 0.3333, 0.0, 0.1279], ["C", 0.1667, 0.1667, 0.1279], ["C", 0.3333, 0.5, 0.1279], ["C", 0.5, 0.8333, 0.1279], ["C", 0.5, 0.3333, 0.1279], ["C", 0.6667, 0.6667, 0.1279], ["C", 0.8333, 0.0, 0.1279], ["C", 0.6667, 0.1667, 0.1279], ["C", 0.8333, 0.5, 0.1279], ["C", 0.0, 0.8333, 0.1279], ["C", 0.0, 0.3333, 0.1279], ["Si", 0.1667, 0.6667, 0.1705], ["Si", 0.3333, 0.0, 0.1705], ["Si", 0.1667, 0.1667, 0.1705], ["Si", 0.3333, 0.5, 0.1705], ["Si", 0.5, 0.8333, 0.1705], ["Si", 0.5, 0.3333, 0.1705], ["Si", 0.6667, 0.6667, 0.1705], ["Si", 0.8333, 0.0, 0.1705], ["Si", 0.6667, 0.1667, 0.1705], ["Si", 0.8333, 0.5, 0.1705], ["Si", 0.0, 0.8333, 0.1705], ["Si", 0.0, 0.3333, 0.1705], ["C", 1.0, 0.5, 0.1846], ["C", 0.1667, 0.8333, 0.1846], ["C", 0.0, 0.0, 0.1846], ["C", 0.1667, 0.3333, 0.1846], ["C", 0.3333, 0.6667, 0.1846], ["C", 0.3333, 0.1667, 0.1846], ["C", 0.5, 0.5, 0.1846], ["C", 0.6667, 0.8333, 0.1846], ["C", 0.5, 1.0, 0.1846], ["C", 0.6667, 0.3333, 0.1846], ["C", 0.8333, 0.6667, 0.1846], ["C", 0.8333, 0.1667, 0.1846], ["Si", 1.0, 0.5, 0.2274], ["Si", 0.1667, 0.8333, 0.2274], ["Si", 0.0, 0.0, 0.2274], ["Si", 0.1667, 0.3333, 0.2274], ["Si", 0.3333, 0.6667, 0.2274], ["Si", 0.3333, 0.1667, 0.2274], ["Si", 0.5, 0.5, 0.2274], ["Si", 0.6667, 0.8333, 0.2274], ["Si", 0.5, 1.0, 0.2274], ["Si", 0.6667, 0.3333, 0.2274], ["Si", 0.8333, 0.6667, 0.2274], ["Si", 0.8333, 0.1667, 0.2274], ["C", 0.1667, 0.6667, 0.2416], ["C", 0.3333, 0.0, 0.2416], ["C", 0.1667, 0.1667, 0.2416], ["C", 0.3333, 0.5, 0.2416], ["C", 0.5, 0.8333, 0.2416], ["C", 0.5, 0.3333, 0.2416], ["C", 0.6667, 0.6667, 0.2416], ["C", 0.8333, 0.0, 0.2416], ["C", 0.6667, 0.1667, 0.2416], ["C", 0.8333, 0.5, 0.2416], ["C", 0.0, 0.8333, 0.2416], ["C", 0.0, 0.3333, 0.2416], ["H", 0.1667, 0.6667, 0.2658], ["H", 0.3333, 0.0, 0.2658], ["H", 0.1667, 0.1667, 0.2658], ["H", 0.3333, 0.5, 0.2658], ["H", 0.5, 0.8333, 0.2658], ["H", 0.5, 0.3333, 0.2658], ["H", 0.6667, 0.6667, 0.2658], ["H", 0.8333, 0.0, 0.2658], ["H", 0.6667, 0.1667, 0.2658], ["H", 0.8333, 0.5, 0.2658], ["H", 0.0, 0.8333, 0.2658], ["H", 0.0, 0.3333, 0.2658], ["O", 0.8046, 0.4406, 0.7675], ["Si", 0.6585, 0.4109, 0.7878], ["Si", 0.6683, 0.1712, 0.9495], ["Hf", 0.3709, 0.068, 0.8738], ["Hf", 0.3347, 0.9996, 0.6814], ["Hf", 0.9635, 0.4746, 0.8087], ["O", 0.6771, 0.8375, 0.9638], ["Hf", 0.4941, 0.1213, 0.7484], ["O", 0.1512, 0.8166, 0.9647], ["O", 0.8129, 0.0574, 0.7894], ["O", 0.1491, 0.9793, 0.8791], ["Hf", 0.0672, 0.6261, 0.6902], ["Si", 0.0086, 0.6745, 0.9494], ["O", 0.6721, 0.3135, 0.9642], ["O", 0.5347, 0.9274, 0.8091], ["O", 0.8204, 0.1379, 0.6575], ["O", 0.0839, 0.0847, 0.8324], ["O", 0.505, 0.7514, 0.9084], ["N", 0.7059, 0.664, 0.7108], ["O", 0.1579, 0.3297, 0.9615], ["Hf", 0.3669, 0.7835, 0.7332], ["O", 0.3302, 0.1854, 0.9621], ["O", 0.155, 0.6148, 0.8314], ["N", 0.3567, 0.9202, 0.7651], ["O", 0.0067, 0.3676, 0.7754], ["N", 0.1704, 0.3273, 0.6601], ["O", 0.4957, 0.992, 0.655], ["O", 0.4092, 0.6987, 0.8463], ["N", 0.3768, 0.4441, 0.7249], ["O", 0.3298, 0.1463, 0.655], ["Hf", 0.8864, 0.1673, 0.7521], ["O", 0.8403, 0.6625, 0.6575], ["O", 0.5027, 0.9968, 0.711], ["Hf", 0.0554, 0.2328, 0.859], ["O", 0.858, 0.6723, 0.9619], ["O", 0.0197, 0.5106, 0.6536], ["Hf", 0.7788, 0.7086, 0.8101], ["O", 0.5278, 0.7709, 0.7127], ["N", 0.2599, 0.9666, 0.827], ["N", 0.4977, 0.5011, 0.9594], ["O", 0.3279, 0.6842, 0.9613], ["O", 0.2145, 0.5744, 0.8902], ["O", 0.6584, 0.7851, 0.7806], ["Hf", 0.638, 0.9562, 0.6845], ["O", 0.3738, 0.9133, 0.8958], ["Si", 0.7727, 0.3784, 0.7328], ["Si", 0.2467, 0.5699, 0.855], ["O", 0.9748, 0.9855, 0.6549], ["N", 0.5099, 0.2471, 0.7857], ["Si", 0.6746, 0.9135, 0.8032], ["O", 0.3688, 0.6495, 0.7662], ["O", 0.2275, 0.4137, 0.8474], ["N", 0.06, 0.6966, 0.9137], ["O", 0.722, 0.8606, 0.8346], ["O", 0.2467, 0.3051, 0.7783], ["O", 0.3855, 0.2614, 0.8449], ["Hf", 0.2221, 0.1882, 0.7342], ["O", 0.2291, 0.8248, 0.7106], ["O", 0.5001, 0.4956, 0.6579], ["Hf", 0.0041, 0.1774, 0.9349], ["O", 0.4991, 0.5089, 0.8974], ["O", 0.2065, 0.5739, 0.7138], ["Hf", 0.9068, 0.6864, 0.885], ["N", 0.0671, 0.0253, 0.7088], ["Hf", 0.567, 0.3994, 0.8688], ["Hf", 0.6793, 0.483, 0.6866], ["Si", 0.0976, 0.9396, 0.844], ["Hf", 0.3046, 0.1815, 0.8052], ["Hf", 0.3143, 0.8214, 0.8069], ["O", 0.5303, 0.0256, 0.9636], ["O", 0.6266, 0.5392, 0.7786], ["Hf", 0.0041, 0.1591, 0.6845], ["O", 0.9996, 0.5272, 0.9641], ["N", 0.9321, 0.3207, 0.8404], ["Hf", 0.2099, 0.4472, 0.7544], ["O", 0.808, 0.0313, 0.7125], ["O", 0.586, 0.2007, 0.8583], ["O", 0.1915, 0.047, 0.7678], ["O", 0.9839, 0.7389, 0.7153], ["O", 0.3632, 0.1314, 0.7173], ["N", 0.9483, 0.7737, 0.8418], ["N", 0.7805, 0.4689, 0.8823], ["Hf", 0.6133, 0.683, 0.934], ["O", 0.9231, 0.7891, 0.7774], ["O", 0.7662, 0.4811, 0.8175], ["Hf", 0.5831, 0.7177, 0.8682], ["Hf", 0.3316, 0.4999, 0.6822], ["O", 0.1664, 0.8278, 0.6562], ["Hf", 0.5649, 0.6301, 0.7433], ["Hf", 0.2865, 0.7364, 0.9193], ["O", 0.6106, 0.349, 0.7243], ["Hf", 0.0959, 0.8336, 0.7547], ["O", 0.6134, 0.5796, 0.8432], ["O", 0.6582, 0.3402, 0.6548], ["O", 0.678, 0.1741, 0.9145], ["O", 0.9113, 0.1835, 0.894], ["O", 0.1686, 0.2472, 0.9055], ["O", 0.823, 0.1748, 0.9629], ["Hf", 0.3605, 0.3303, 0.9303], ["O", 0.3376, 0.6633, 0.6566], ["O", 0.1159, 0.6834, 0.7798], ["N", 0.072, 0.2683, 0.726], ["O", 0.7276, 0.2077, 0.7417], ["Hf", 0.8936, 0.8276, 0.6919], ["N", 0.8695, 0.4676, 0.7041], ["O", 0.6685, 0.8321, 0.6556], ["Hf", 0.78, 0.2796, 0.8762], ["O", 0.9928, 0.0236, 0.9615], ["O", 0.4399, 0.2402, 0.9026], ["O", 0.7622, 0.7482, 0.899]]}, "definitions": "The barrier for holes is the channel's valence edge less the insulator's, and that for electrons is the insulator's conduction edge less the channel's. By our own rule, the glass's valence edge passes over one filled level for every 20 anions, which in oxides usually puts it 0.2 to 0.7 eV under the highest, and with nitrogen can put it further. Its conduction edge passes over up to as many empty levels that are spread over fewer than ten atoms.", "run_times": ["r²SCAN and HSE06 on the channel's crystal (8 atoms): 8 s on 16 vCPUs (Intel Xeon).", "melt, quench and vibrations of the glass with PET-MAD, 6 runs (99 atoms): 924 to 2,653 s each on 4 vCPUs (AMD EPYC, Intel Xeon).", "r²SCAN relaxation of the glass in the DFT code, 6 runs (99 atoms): 152 to 981 s each on 16 vCPUs (AMD EPYC, Intel Xeon).", "levels of the glass in the DFT code, once with HSE06 and twice with dielectric-dependent PBE0, 6 runs (99 atoms): 371 to 793 s each on 16 vCPUs (AMD EPYC, Intel Xeon).", "melt and quench of the insulator on the channel with PET-MAD, 10 runs (278 atoms): 1,328 to 3,536 s each on 16 vCPUs (AMD EPYC).", "r²SCAN relaxation of the stack in the DFT code, 10 runs (374 atoms): 224 to 483 s each on 16 vCPUs (AMD EPYC, Intel Xeon)."]}